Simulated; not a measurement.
{"material": "Ti on AlGaN₂(10-10)", "family": "contacts to nitride semiconductors", "design": {"semiconductor": "AlGaN2", "face": "(10-10)", "contact": "Ti"}, "name": "Ti on AlGaN₂(10-10)", "semiconductor": "AlGaN2", "semiconductor_face": "(10-10)", "contact": "Ti", "contact_structure": "hcp", "contact_space_group": "P6_3/mmc", "spin": "none, so any magnetic order is left out", "terminating_element": null, "segregated_element": null, "method": "Periodic cells of alternating semiconductor and contact, each with two interfaces and its own orientation of the contact, which takes the strain. The learned potential PET-MAD chose each cell's endings and arrangement. Our DFT code then relaxed all but the semiconductor's middle in r²SCAN (PAW, 480 eV). A barrier joins r²SCAN's Fermi level to the bulk's HSE06 band edges through the electrostatic potential in that middle, with spin–orbit coupling in the valence edge. It is the named face's, and the interface energy is the mean of that face's and the opposite one's. The interface energy is against the bulk semiconductor and the strained contact, whose strain energy is the learned potential's, at the chemical potentials given, which are in the middle of any range that is left free, and against the pure element for any added atoms. That with no reservoir has each cell at the potentials that favour it least, of those that the two crystals allow with the difference between the two mixed elements held as given. A relaxation has settled once its forces are under 0.12 eV/Å and the next step promises under 0.03 eV, or once they are under 0.35 eV/Å and two steps have gained under 0.03 eV.", "check_against_measurements": {"summary": "This method failed its comparison with measurements on such contacts. Against published electron barriers of 13 contacts on GaN and AlN, it was 1.16 eV off (root mean square), though studies of n-type and p-type layers differ by more than that among themselves. Within one study, the difference between two contacts was 1.00 eV off, which is worse than the 0.42 eV of predicting none. AlGaN₂, BN, most compounds and interface energies are unchecked. That comparison came before the search was made to favour stoichiometric faces, and a rerun of most of its cases was still worse than predicting none. The calculated gaps of GaN and AlN are 3.15 and 5.61 eV, against a measured 3.43 (Liu et al., MRS Proceedings) and 6.02 (Physical Review B 82, 075208, 2010). So these values are this method's, and aren't known to be a real contact's.", "properties": {}}, "notes": ["this face is nonpolar, but the ordered crystal's two sides differ, so the barrier is one side's, and is rough, as the potential's slope in the semiconductor's middle is followed in a straight line to the face", "every interface is clean and at 0 K; the search lets the outer 3 to 4 Å of each crystal mix, which for a reactive metal can take up most or all of the contact, as that may be only 11 Å thick", "the search is short and can miss the lowest arrangement, and the barriers have no image lowering or band bending", "the k-mesh is shifted to leave out the zone's centre, so states at a band's very edge aren't sampled; a negative barrier means that the Fermi level lies in the band, and its size is rough", "VASP supplied the band edges' small steps from the k-mesh to the true extrema, and the spin–orbit shift", "the two mixed elements' chemical potentials differ as the energies of formation of AlN and GaN do, or as nearly as the contact allows", "in choosing the cells, any more or less N than a stoichiometric face has was priced at whichever end of the semiconductor's range of chemical potentials favours it least", "AlGaN₂ is an ordered crystal, which stands for the alloy with equal parts"], "caution": "Some of these results are doubtful; see the notes after them.", "electron_barrier_eV": 1.9, "hole_barrier_eV": 2.28, "hse06_band_gap_eV": 4.18, "interface_energy_J_per_m2": -1.55, "interface_energy_with_no_reservoir_J_per_m2": -1.15, "values_are": "means over the cells", "cells_without_a_result": 0, "barrier_standard_error_eV": 0.21, "barrier_standard_error_is": "from these cells' scatter", "chemical_potentials_against_the_elements_eV": {"Al": -2.6, "Ga": -0.65, "N": -0.65, "Ti": 0.0}, "cells": [{"contact_face": "(10-11)", "contact_strains_percent": [4.6, -1.3], "area_angstrom2": 64.1, "formula": "Al30Ga32N68Ti46", "electron_barrier_eV": 1.7, "hole_barrier_eV": 2.49, "interface_energy_J_per_m2": -1.85, "rough_electron_barrier_at_the_opposite_face_eV": 1.25, "k_mesh": [4, 4, 1], "largest_force_eV_per_angstrom": 0.095, "relaxation_settled": true, "thickest_mixed_layer_angstrom": 1.8, "contact_atoms": 46, "contact_atoms_over_3.6_angstrom_from_the_semiconductors": 17, "structure_from_the_learned_potential": {"lattice_angstrom": [[3.145, 5.098, 0.0], [-9.436, 5.098, 0.0], [-2.895, 2.743, 34.47]], "species": ["Ti", "Ti", "Ti", "Ti", "Ti", "Ti", "Ti", "Ti", "N", "N", "N", "N", "Al", "Ti", "Ti", "Ti", "Ti", "Ti", "Ti", "Ti", "N", "N", "N", "N", "Ga", "Ga", "Ga", "Ga", "Al", "Al", "Al", "N", "N", "N", "Al", "N", "N", "N", "N", "N", "Ga", "Ga", "Ga", "Ga", "Al", "N", "Al", "N", "Al", "N", "Al", "N", "Ga", "N", "Ga", "N", "Ga", "N", "Ga", "N", "Al", "N", "Al", "N", "Al", "N", "Al", "N", "Ga", "N", "Ga", "N", "Ga", "N", "Ga", "N", "Al", "N", "Al", "N", "Al", "N", "Al", "N", "Ga", "N", "Ga", "N", "Ga", "N", "Ga", "N", "Al", "N", "Al", "N", "Al", "N", "Al", "N", "Ga", "N", "Ga", "N", "Ga", "N", "Ga", "N", "Al", "N", "Al", "N", "Al", "N", "Al", "N", "Ga", "N", "Ga", "N", "Ga", "N", "Ga", "N", "Al", "Al", "N", "Al", "Al", "N", "N", "N", "N", "N", "Ga", "N", "Ga", "N", "Ga", "Ga", "Ti", "N", "Ti", "Ti", "Ti", "Ti", "Al", "Ti", "Ti", "N", "N", "N", "Ti", "Ti", "Ti", "Ti", "Ti", "Ti", "Ti", "Ti", "Ti", "Ti", "Ti", "Ti", "Ti", "Ti", "Ti", "Ti", "Ti", "Ti", "Ti", "Ti", "Ti", "Ti", "Ti", "Ti"], "cartesian_positions_angstrom": [[-6.308, 3.259, -14.878], [-6.675, 8.157, -14.94], [-0.435, 3.025, -14.63], [1.288, 5.599, -14.454], [-3.339, 3.181, -14.508], [-4.781, 5.87, -14.454], [-1.82, 5.668, -14.46], [-8.173, 5.608, -14.374], [-1.901, 2.206, -13.397], [-0.241, 4.707, -13.378], [-6.552, 9.632, -13.392], [-3.327, 4.811, -13.248], [-5.006, 8.323, -12.923], [1.242, 3.485, -12.61], [-5.034, 3.922, -12.406], [-1.654, 3.894, -12.19], [-0.148, 6.358, -12.143], [-6.439, 6.03, -11.674], [-0.026, 0.775, -11.738], [-3.334, 6.161, -11.734], [-0.11, 2.738, -11.241], [-4.843, 5.38, -10.68], [-1.65, 5.524, -10.673], [-7.945, 5.545, -10.438], [-4.386, 8.324, -10.527], [-4.608, 2.524, -10.357], [-7.769, 7.79, -10.307], [-1.726, 2.098, -10.18], [-1.593, 5.046, -8.766], [-4.736, 5.08, -8.746], [-7.874, 5.154, -8.569], [-4.695, 8.368, -8.633], [-4.71, 3.182, -8.587], [-1.595, 3.17, -8.58], [1.589, 5.113, -8.522], [1.574, 3.242, -8.526], [-3.159, 5.654, -7.822], [-0.051, 5.656, -7.755], [-6.262, 5.698, -7.761], [0.013, 0.609, -7.667], [-3.153, 7.607, -7.726], [-6.241, 7.643, -7.71], [-0.022, 2.561, -7.66], [-3.165, 2.525, -7.658], [-3.147, 5.112, -5.927], [-3.146, 3.219, -5.893], [-0.014, 5.106, -5.888], [0.0, 3.225, -5.883], [-6.281, 5.105, -5.905], [-3.148, 8.302, -5.93], [0.005, 0.001, -5.855], [-6.283, 8.309, -5.913], [-4.718, 2.55, -4.994], [-1.573, 5.681, -4.994], [-1.573, 2.55, -4.994], [1.573, 5.681, -4.994], [-4.718, 7.647, -4.994], [-4.718, 5.681, -4.994], [1.573, 2.55, -4.994], [-7.864, 5.681, -4.994], [-1.573, 5.109, -3.178], [-1.573, 3.217, -3.178], [1.573, 5.109, -3.178], [1.573, 3.217, -3.178], [-4.718, 5.109, -3.178], [-4.718, 3.217, -3.178], [-7.864, 5.109, -3.178], [-4.718, 8.314, -3.178], [-3.145, 2.55, -2.27], [0.0, 5.681, -2.27], [0.0, 2.55, -2.27], [0.0, 0.584, -2.27], [-3.145, 7.647, -2.27], [-3.145, 5.681, -2.27], [-6.291, 7.647, -2.27], [-6.291, 5.681, -2.27], [0.0, 5.109, -0.454], [0.0, 3.217, -0.454], [0.0, 0.012, -0.454], [-6.291, 8.314, -0.454], [-3.145, 5.109, -0.454], [-3.145, 3.217, -0.454], [-6.291, 5.109, -0.454], [-3.145, 8.314, -0.454], [-1.573, 2.55, 0.454], [1.573, 5.681, 0.454], [1.573, 2.55, 0.454], [-7.864, 5.681, 0.454], [-4.718, 2.55, 0.454], [-1.573, 5.681, 0.454], [-4.718, 7.647, 0.454], [-4.718, 5.681, 0.454], [1.573, 5.109, 2.27], [1.573, 3.217, 2.27], [-7.864, 5.109, 2.27], [-4.718, 8.314, 2.27], [-1.573, 5.109, 2.27], [-1.573, 3.217, 2.27], [-4.718, 5.109, 2.27], [-4.718, 3.217, 2.27], [0.0, 2.55, 3.178], [0.0, 0.584, 3.178], [-6.291, 7.647, 3.178], [-6.291, 5.681, 3.178], [-3.145, 2.55, 3.178], [0.0, 5.681, 3.178], [-3.145, 7.647, 3.178], [-3.145, 5.681, 3.178], [0.0, 0.012, 4.994], [-6.291, 8.314, 4.994], [-6.291, 5.109, 4.994], [-3.145, 8.314, 4.994], [0.0, 5.109, 4.994], [0.0, 3.217, 4.994], [-3.145, 5.109, 4.994], [-3.145, 3.217, 4.994], [1.56, 2.55, 5.884], [-7.853, 5.686, 5.914], [-4.708, 7.655, 5.892], [-4.727, 5.697, 5.922], [-1.574, 2.54, 5.891], [1.571, 5.68, 5.898], [-4.713, 2.543, 5.872], [-1.576, 5.676, 5.895], [-1.584, 5.078, 7.676], [1.547, 5.124, 7.693], [-4.709, 3.239, 7.671], [-7.819, 5.159, 7.72], [-4.734, 5.128, 7.728], [-1.586, 3.196, 7.739], [1.528, 3.232, 7.729], [-4.659, 8.36, 7.776], [-0.037, 5.697, 8.558], [0.001, 0.574, 8.546], [-6.303, 7.738, 8.529], [-3.132, 5.665, 8.574], [-3.046, 7.644, 8.642], [-6.281, 5.785, 8.694], [-3.174, 2.601, 8.673], [-0.04, 2.599, 8.746], [0.024, 0.394, 10.49], [-6.308, 8.316, 10.484], [-0.108, 5.564, 10.541], [-3.179, 5.671, 10.578], [-4.368, 8.324, 10.815], [-6.213, 6.118, 10.799], [-4.66, 3.127, 10.93], [1.259, 3.271, 11.08], [-1.689, 2.969, 11.042], [-7.713, 4.987, 11.752], [-1.678, 4.892, 11.802], [-4.712, 5.02, 11.767], [-6.055, 8.841, 12.796], [-1.479, 6.568, 13.045], [-3.236, 4.155, 13.002], [-8.119, 6.526, 13.032], [-6.204, 4.239, 13.006], [-0.296, 4.02, 13.169], [1.54, 6.14, 13.021], [-4.493, 6.673, 13.146], [-1.743, 3.06, 15.297], [-0.134, 5.721, 15.409], [-4.648, 8.492, 15.353], [-6.273, 5.96, 15.249], [0.128, 0.815, 15.397], [1.71, 3.422, 15.224], [-1.671, 8.406, 15.332], [-3.106, 5.74, 15.31], [1.545, 6.53, 17.563], [-0.043, 3.748, 17.568], [-4.682, 6.61, 17.595], [-6.29, 4.175, 17.639], [-6.238, 9.189, 17.607], [-7.605, 6.74, 17.537], [-1.743, 6.645, 17.544], [-3.033, 3.924, 17.65]]}, "structure_relaxed_in_r2scan": {"lattice_angstrom": [[3.145, 5.098, 0.0], [-9.436, 5.098, 0.0], [-2.864, 2.744, 34.361]], "species": ["Ti", "Ti", "Ti", "Ti", "Ti", "Ti", "Ti", "Ti", "N", "N", "N", "N", "Al", "Ti", "Ti", "Ti", "Ti", "Ti", "Ti", "Ti", "N", "N", "N", "N", "Ga", "Ga", "Ga", "Ga", "Al", "Al", "Al", "N", "N", "N", "Al", "N", "N", "N", "N", "N", "Ga", "Ga", "Ga", "Ga", "Al", "N", "Al", "N", "Al", "N", "Al", "N", "Ga", "N", "Ga", "N", "Ga", "N", "Ga", "N", "Al", "N", "Al", "N", "Al", "N", "Al", "N", "Ga", "N", "Ga", "N", "Ga", "N", "Ga", "N", "Al", "N", "Al", "N", "Al", "N", "Al", "N", "Ga", "N", "Ga", "N", "Ga", "N", "Ga", "N", "Al", "N", "Al", "N", "Al", "N", "Al", "N", "Ga", "N", "Ga", "N", "Ga", "N", "Ga", "N", "Al", "N", "Al", "N", "Al", "N", "Al", "N", "Ga", "N", "Ga", "N", "Ga", "N", "Ga", "N", "Al", "Al", "N", "Al", "Al", "N", "N", "N", "N", "N", "Ga", "N", "Ga", "N", "Ga", "Ga", "Ti", "N", "Ti", "Ti", "Ti", "Ti", "Al", "Ti", "Ti", "N", "N", "N", "Ti", "Ti", "Ti", "Ti", "Ti", "Ti", "Ti", "Ti", "Ti", "Ti", "Ti", "Ti", "Ti", "Ti", "Ti", "Ti", "Ti", "Ti", "Ti", "Ti", "Ti", "Ti", "Ti", "Ti"], "cartesian_positions_angstrom": [[-6.343, 3.177, -14.803], [-6.647, 8.12, -14.989], [-0.529, 2.941, -14.62], [1.253, 5.53, -14.411], [-3.4, 3.142, -14.476], [-4.808, 5.793, -14.412], [-1.852, 5.596, -14.452], [-8.231, 5.598, -14.352], [-1.933, 2.138, -13.335], [-0.273, 4.638, -13.344], [-6.555, 9.585, -13.382], [-3.359, 4.79, -13.201], [-5.095, 8.213, -12.928], [1.193, 3.383, -12.664], [-5.102, 3.922, -12.348], [-1.708, 3.848, -12.195], [-0.14, 6.278, -12.098], [-6.494, 5.982, -11.597], [-0.067, 0.724, -11.753], [-3.421, 6.157, -11.709], [-0.106, 2.685, -11.235], [-4.853, 5.374, -10.642], [-1.686, 5.508, -10.651], [-7.997, 5.384, -10.465], [-4.346, 8.446, -10.566], [-4.598, 2.488, -10.357], [-7.718, 8.204, -10.365], [-1.701, 2.146, -10.173], [-1.606, 5.052, -8.76], [-4.743, 5.07, -8.745], [-7.893, 5.147, -8.588], [-4.684, 8.355, -8.628], [-4.71, 3.175, -8.579], [-1.581, 3.189, -8.546], [1.578, 5.176, -8.522], [1.587, 3.288, -8.507], [-3.171, 5.653, -7.8], [-0.057, 5.675, -7.731], [-6.279, 5.7, -7.759], [0.014, 0.629, -7.659], [-3.156, 7.609, -7.732], [-6.235, 7.649, -7.733], [0.002, 2.58, -7.673], [-3.162, 2.542, -7.657], [-3.149, 5.115, -5.936], [-3.146, 3.222, -5.872], [-0.017, 5.108, -5.897], [0.002, 3.225, -5.869], [-6.284, 5.106, -5.922], [-3.146, 8.302, -5.916], [0.005, 0.003, -5.871], [-6.283, 8.305, -5.907], [-4.718, 2.55, -4.994], [-1.573, 5.681, -4.994], [-1.573, 2.55, -4.994], [1.573, 5.681, -4.994], [-4.718, 7.647, -4.994], [-4.718, 5.681, -4.994], [1.573, 2.55, -4.994], [-7.864, 5.681, -4.994], [-1.573, 5.109, -3.178], [-1.573, 3.217, -3.178], [1.573, 5.109, -3.178], [1.573, 3.217, -3.178], [-4.718, 5.109, -3.178], [-4.718, 3.217, -3.178], [-7.864, 5.109, -3.178], [-4.718, 8.314, -3.178], [-3.145, 2.55, -2.27], [0.0, 5.681, -2.27], [0.0, 2.55, -2.27], [0.0, 0.584, -2.27], [-3.145, 7.647, -2.27], [-3.145, 5.681, -2.27], [-6.291, 7.647, -2.27], [-6.291, 5.681, -2.27], [0.0, 5.109, -0.454], [0.0, 3.217, -0.454], [0.0, 0.012, -0.454], [-6.291, 8.314, -0.454], [-3.145, 5.109, -0.454], [-3.145, 3.217, -0.454], [-6.291, 5.109, -0.454], [-3.145, 8.314, -0.454], [-1.573, 2.55, 0.454], [1.573, 5.681, 0.454], [1.573, 2.55, 0.454], [-7.864, 5.681, 0.454], [-4.718, 2.55, 0.454], [-1.573, 5.681, 0.454], [-4.718, 7.647, 0.454], [-4.718, 5.681, 0.454], [1.573, 5.109, 2.27], [1.573, 3.217, 2.27], [-7.864, 5.109, 2.27], [-4.718, 8.314, 2.27], [-1.573, 5.109, 2.27], [-1.573, 3.217, 2.27], [-4.718, 5.109, 2.27], [-4.718, 3.217, 2.27], [0.0, 2.55, 3.178], [0.0, 0.584, 3.178], [-6.291, 7.647, 3.178], [-6.291, 5.681, 3.178], [-3.145, 2.55, 3.178], [0.0, 5.681, 3.178], [-3.145, 7.647, 3.178], [-3.145, 5.681, 3.178], [0.0, 0.012, 4.994], [-6.291, 8.314, 4.994], [-6.291, 5.109, 4.994], [-3.145, 8.314, 4.994], [0.0, 5.109, 4.994], [0.0, 3.217, 4.994], [-3.145, 5.109, 4.994], [-3.145, 3.217, 4.994], [1.557, 2.552, 5.902], [-7.854, 5.689, 5.899], [-4.708, 7.655, 5.906], [-4.726, 5.699, 5.906], [-1.572, 2.539, 5.902], [1.57, 5.683, 5.883], [-4.71, 2.546, 5.891], [-1.574, 5.686, 5.882], [-1.575, 5.085, 7.69], [1.546, 5.127, 7.709], [-4.702, 3.245, 7.676], [-7.831, 5.152, 7.732], [-4.738, 5.132, 7.737], [-1.573, 3.205, 7.701], [1.529, 3.236, 7.716], [-4.671, 8.352, 7.75], [-0.03, 5.71, 8.567], [-0.002, 0.59, 8.536], [-6.308, 7.725, 8.534], [-3.134, 5.669, 8.562], [-3.051, 7.646, 8.647], [-6.29, 5.77, 8.679], [-3.146, 2.624, 8.694], [-0.039, 2.615, 8.771], [0.024, 0.365, 10.476], [-6.328, 8.319, 10.468], [-0.14, 5.543, 10.551], [-3.172, 5.654, 10.568], [-4.391, 8.298, 10.8], [-6.236, 6.145, 10.801], [-4.623, 3.037, 10.93], [1.242, 3.27, 11.114], [-1.65, 2.94, 11.047], [-7.712, 4.934, 11.721], [-1.717, 4.852, 11.814], [-4.718, 4.939, 11.682], [-6.058, 8.832, 12.808], [-1.566, 6.515, 13.072], [-3.256, 4.077, 13.004], [-8.088, 6.446, 13.011], [-6.211, 4.16, 12.969], [-0.297, 4.009, 13.136], [1.515, 6.102, 13.011], [-4.528, 6.604, 13.093], [-1.672, 3.081, 15.25], [-0.092, 5.742, 15.411], [-4.645, 8.45, 15.3], [-6.218, 5.872, 15.188], [0.032, 0.678, 15.259], [1.686, 3.352, 15.166], [-1.686, 8.347, 15.305], [-3.178, 5.708, 15.287], [1.64, 6.481, 17.468], [-0.047, 3.714, 17.468], [-4.775, 6.561, 17.514], [-6.3, 4.098, 17.586], [-6.326, 9.068, 17.537], [-7.728, 6.578, 17.402], [-1.808, 6.548, 17.487], [-3.096, 3.801, 17.546]]}}, {"contact_face": "(10-11)", "contact_strains_percent": [4.6, -1.3], "area_angstrom2": 64.1, "formula": "Al28Ga32N64Ti48", "electron_barrier_eV": 2.11, "hole_barrier_eV": 2.08, "interface_energy_J_per_m2": -1.24, "rough_electron_barrier_at_the_opposite_face_eV": 0.71, "k_mesh": [4, 4, 1], "largest_force_eV_per_angstrom": 0.113, "relaxation_settled": true, "thickest_mixed_layer_angstrom": 2.3, "contact_atoms": 48, "contact_atoms_over_3.6_angstrom_from_the_semiconductors": 17, "structure_from_the_learned_potential": {"lattice_angstrom": [[3.145, 5.098, 0.0], [-9.436, 5.098, 0.0], [-1.444, 0.699, 34.239]], "species": ["Ti", "Ti", "Ti", "Ti", "Ti", "Ti", "Ti", "Ti", "Ti", "Ti", "Ga", "Ga", "Ti", "Ti", "Ti", "Ti", "N", "Ga", "N", "Ga", "N", "N", "Ti", "Ti", "N", "Al", "Al", "N", "N", "Al", "N", "Al", "N", "N", "N", "Ga", "N", "Ga", "Ga", "Ga", "Al", "N", "Al", "N", "Al", "N", "Al", "N", "Ga", "N", "Ga", "N", "Ga", "N", "Ga", "N", "Al", "N", "Al", "N", "Al", "N", "Al", "N", "Ga", "N", "Ga", "N", "Ga", "N", "Ga", "N", "Al", "N", "Al", "N", "Al", "N", "Al", "N", "Ga", "N", "Ga", "N", "Ga", "N", "Ga", "N", "Al", "N", "Al", "N", "Al", "N", "Al", "N", "Ga", "N", "Ga", "N", "Ga", "N", "Ga", "N", "Al", "N", "Al", "N", "Al", "N", "Al", "N", "Ga", "N", "Ga", "N", "Ga", "N", "Ga", "N", "Al", "Al", "Al", "Al", "N", "N", "N", "N", "Ga", "N", "N", "N", "N", "Ga", "Ga", "Ga", "N", "Ti", "Ti", "Ti", "Ti", "Ti", "Ti", "Ti", "Ti", "N", "N", "N", "Ti", "Ti", "Ti", "Ti", "Ti", "Ti", "Ti", "Ti", "Ti", "Ti", "Ti", "Ti", "Ti", "Ti", "Ti", "Ti", "Ti", "Ti", "Ti", "Ti", "Ti", "Ti", "Ti", "Ti"], "cartesian_positions_angstrom": [[-2.8, 2.765, -14.832], [-6.507, 6.502, -14.572], [-5.016, 9.508, -14.402], [-1.296, 5.03, -14.326], [-5.103, 4.172, -14.175], [-3.63, 6.591, -14.222], [0.373, 2.559, -14.091], [1.575, 5.411, -14.112], [-6.728, 8.434, -12.732], [-1.261, 7.04, -12.505], [-1.69, 2.711, -12.484], [-3.619, 8.396, -12.383], [-3.106, 4.854, -11.81], [0.098, 4.747, -11.615], [-6.088, 5.729, -11.504], [-0.077, 0.682, -11.482], [-1.402, 5.839, -10.583], [-5.265, 8.416, -10.616], [-4.377, 5.714, -10.474], [1.593, 2.674, -10.504], [-7.802, 5.714, -10.406], [1.474, 5.692, -10.321], [-2.809, 7.202, -10.211], [-2.772, 2.168, -10.171], [-4.741, 3.12, -8.761], [-4.675, 5.045, -8.713], [-1.549, 5.04, -8.694], [-1.69, 3.163, -8.718], [-4.676, 8.353, -8.71], [-7.817, 5.169, -8.589], [1.566, 3.181, -8.611], [1.599, 5.059, -8.559], [-3.119, 5.668, -7.78], [-0.022, 5.655, -7.732], [-6.212, 5.668, -7.744], [-0.059, 2.531, -7.771], [0.018, 0.572, -7.707], [-6.255, 7.631, -7.742], [-3.155, 7.649, -7.652], [-3.217, 2.537, -7.618], [-3.141, 5.123, -5.894], [-3.159, 3.236, -5.89], [-0.004, 5.081, -5.879], [-0.015, 3.198, -5.945], [-6.28, 5.128, -5.894], [-3.146, 8.325, -5.907], [0.007, 0.005, -5.881], [-6.28, 8.302, -5.934], [-4.718, 2.55, -4.994], [-1.573, 5.681, -4.994], [-1.573, 2.55, -4.994], [1.573, 5.681, -4.994], [-4.718, 7.647, -4.994], [-4.718, 5.681, -4.994], [1.573, 2.55, -4.994], [-7.864, 5.681, -4.994], [-1.573, 5.109, -3.178], [-1.573, 3.217, -3.178], [1.573, 5.109, -3.178], [1.573, 3.217, -3.178], [-4.718, 5.109, -3.178], [-4.718, 3.217, -3.178], [-7.864, 5.109, -3.178], [-4.718, 8.314, -3.178], [-3.145, 2.55, -2.27], [0.0, 5.681, -2.27], [0.0, 2.55, -2.27], [0.0, 0.584, -2.27], [-3.145, 7.647, -2.27], [-3.145, 5.681, -2.27], [-6.291, 7.647, -2.27], [-6.291, 5.681, -2.27], [0.0, 5.109, -0.454], [0.0, 3.217, -0.454], [0.0, 0.012, -0.454], [-6.291, 8.314, -0.454], [-3.145, 5.109, -0.454], [-3.145, 3.217, -0.454], [-6.291, 5.109, -0.454], [-3.145, 8.314, -0.454], [-1.573, 2.55, 0.454], [1.573, 5.681, 0.454], [1.573, 2.55, 0.454], [-7.864, 5.681, 0.454], [-4.718, 2.55, 0.454], [-1.573, 5.681, 0.454], [-4.718, 7.647, 0.454], [-4.718, 5.681, 0.454], [1.573, 5.109, 2.27], [1.573, 3.217, 2.27], [-7.864, 5.109, 2.27], [-4.718, 8.314, 2.27], [-1.573, 5.109, 2.27], [-1.573, 3.217, 2.27], [-4.718, 5.109, 2.27], [-4.718, 3.217, 2.27], [0.0, 2.55, 3.178], [0.0, 0.584, 3.178], [-6.291, 7.647, 3.178], [-6.291, 5.681, 3.178], [-3.145, 2.55, 3.178], [0.0, 5.681, 3.178], [-3.145, 7.647, 3.178], [-3.145, 5.681, 3.178], [0.0, 0.012, 4.994], [-6.291, 8.314, 4.994], [-6.291, 5.109, 4.994], [-3.145, 8.314, 4.994], [0.0, 5.109, 4.994], [0.0, 3.217, 4.994], [-3.145, 5.109, 4.994], [-3.145, 3.217, 4.994], [1.576, 2.554, 5.915], [-7.857, 5.686, 5.918], [-4.719, 7.66, 5.919], [-4.721, 5.693, 5.902], [-1.559, 2.537, 5.863], [1.565, 5.678, 5.906], [-4.734, 2.546, 5.869], [-1.571, 5.686, 5.889], [-1.575, 5.102, 7.669], [-4.731, 5.107, 7.684], [1.566, 5.122, 7.714], [-7.84, 5.139, 7.729], [-1.55, 3.219, 7.681], [-4.76, 3.213, 7.694], [-4.709, 8.344, 7.768], [1.585, 3.246, 7.758], [-3.148, 2.526, 8.449], [-0.005, 0.654, 8.544], [-3.149, 5.66, 8.554], [-6.256, 5.727, 8.632], [-0.027, 5.678, 8.616], [-6.279, 7.747, 8.762], [-0.001, 2.686, 8.729], [-3.158, 7.711, 8.765], [-3.158, 2.945, 10.31], [-3.082, 5.098, 10.436], [0.061, 0.642, 10.464], [-6.176, 5.744, 10.616], [-0.242, 5.604, 10.684], [1.66, 3.132, 11.158], [-4.909, 2.948, 11.164], [-4.737, 8.588, 11.144], [-1.532, 2.707, 11.306], [-4.552, 4.924, 11.776], [-1.996, 6.126, 11.834], [-6.318, 9.511, 12.021], [-3.9, 6.67, 12.747], [1.604, 5.488, 12.918], [-5.729, 4.272, 13.273], [-8.099, 5.683, 13.096], [0.157, 3.13, 13.352], [-2.493, 4.406, 13.158], [-6.368, 8.099, 13.501], [-0.967, 6.766, 13.504], [-5.929, 6.019, 15.33], [-4.314, 8.693, 15.359], [-0.374, 4.811, 15.402], [-1.857, 2.37, 15.177], [1.05, 2.311, 15.774], [2.602, 4.942, 15.644], [-2.975, 6.098, 15.444], [-4.47, 3.593, 15.717], [-6.139, 8.018, 17.495], [-7.792, 5.35, 17.576], [-0.688, 6.644, 17.387], [-2.163, 4.222, 17.586], [0.728, 4.231, 18.07], [-0.905, 1.712, 17.82], [-3.267, 7.892, 17.888], [-4.796, 5.516, 17.765]]}, "structure_relaxed_in_r2scan": {"lattice_angstrom": [[3.145, 5.098, 0.0], [-9.436, 5.098, 0.0], [-1.292, 0.681, 34.168]], "species": ["Ti", "Ti", "Ti", "Ti", "Ti", "Ti", "Ti", "Ti", "Ti", "Ti", "Ga", "Ga", "Ti", "Ti", "Ti", "Ti", "N", "Ga", "N", "Ga", "N", "N", "Ti", "Ti", "N", "Al", "Al", "N", "N", "Al", "N", "Al", "N", "N", "N", "Ga", "N", "Ga", "Ga", "Ga", "Al", "N", "Al", "N", "Al", "N", "Al", "N", "Ga", "N", "Ga", "N", "Ga", "N", "Ga", "N", "Al", "N", "Al", "N", "Al", "N", "Al", "N", "Ga", "N", "Ga", "N", "Ga", "N", "Ga", "N", "Al", "N", "Al", "N", "Al", "N", "Al", "N", "Ga", "N", "Ga", "N", "Ga", "N", "Ga", "N", "Al", "N", "Al", "N", "Al", "N", "Al", "N", "Ga", "N", "Ga", "N", "Ga", "N", "Ga", "N", "Al", "N", "Al", "N", "Al", "N", "Al", "N", "Ga", "N", "Ga", "N", "Ga", "N", "Ga", "N", "Al", "Al", "Al", "Al", "N", "N", "N", "N", "Ga", "N", "N", "N", "N", "Ga", "Ga", "Ga", "N", "Ti", "Ti", "Ti", "Ti", "Ti", "Ti", "Ti", "Ti", "N", "N", "N", "Ti", "Ti", "Ti", "Ti", "Ti", "Ti", "Ti", "Ti", "Ti", "Ti", "Ti", "Ti", "Ti", "Ti", "Ti", "Ti", "Ti", "Ti", "Ti", "Ti", "Ti", "Ti", "Ti", "Ti"], "cartesian_positions_angstrom": [[-2.816, 2.749, -14.798], [-6.633, 6.494, -14.545], [-5.04, 9.429, -14.511], [-1.328, 5.044, -14.325], [-5.113, 4.185, -14.124], [-3.705, 6.576, -14.146], [0.26, 2.604, -14.134], [1.649, 5.412, -14.096], [-6.802, 8.444, -12.702], [-1.305, 7.025, -12.494], [-1.712, 2.683, -12.439], [-3.69, 8.454, -12.383], [-3.108, 4.835, -11.822], [0.1, 4.703, -11.583], [-6.027, 5.793, -11.54], [-0.034, 0.694, -11.499], [-1.371, 5.823, -10.57], [-5.295, 8.447, -10.607], [-4.36, 5.692, -10.454], [1.577, 2.677, -10.469], [-7.756, 5.735, -10.395], [1.514, 5.67, -10.328], [-2.884, 7.167, -10.239], [-2.818, 2.076, -10.172], [-4.742, 3.116, -8.728], [-4.675, 5.032, -8.711], [-1.541, 5.042, -8.704], [-1.69, 3.17, -8.687], [-4.686, 8.35, -8.693], [-7.81, 5.168, -8.604], [1.567, 3.184, -8.566], [1.615, 5.057, -8.565], [-3.114, 5.676, -7.769], [-0.005, 5.671, -7.731], [-6.212, 5.67, -7.728], [-0.068, 2.538, -7.778], [0.027, 0.58, -7.698], [-6.253, 7.631, -7.739], [-3.149, 7.658, -7.668], [-3.204, 2.558, -7.628], [-3.14, 5.126, -5.915], [-3.16, 3.235, -5.87], [-0.004, 5.087, -5.903], [-0.015, 3.199, -5.925], [-6.28, 5.124, -5.905], [-3.147, 8.32, -5.893], [0.007, 0.007, -5.894], [-6.279, 8.302, -5.912], [-4.718, 2.55, -4.994], [-1.573, 5.681, -4.994], [-1.573, 2.55, -4.994], [1.573, 5.681, -4.994], [-4.718, 7.647, -4.994], [-4.718, 5.681, -4.994], [1.573, 2.55, -4.994], [-7.864, 5.681, -4.994], [-1.573, 5.109, -3.178], [-1.573, 3.217, -3.178], [1.573, 5.109, -3.178], [1.573, 3.217, -3.178], [-4.718, 5.109, -3.178], [-4.718, 3.217, -3.178], [-7.864, 5.109, -3.178], [-4.718, 8.314, -3.178], [-3.145, 2.55, -2.27], [0.0, 5.681, -2.27], [0.0, 2.55, -2.27], [0.0, 0.584, -2.27], [-3.145, 7.647, -2.27], [-3.145, 5.681, -2.27], [-6.291, 7.647, -2.27], [-6.291, 5.681, -2.27], [0.0, 5.109, -0.454], [0.0, 3.217, -0.454], [0.0, 0.012, -0.454], [-6.291, 8.314, -0.454], [-3.145, 5.109, -0.454], [-3.145, 3.217, -0.454], [-6.291, 5.109, -0.454], [-3.145, 8.314, -0.454], [-1.573, 2.55, 0.454], [1.573, 5.681, 0.454], [1.573, 2.55, 0.454], [-7.864, 5.681, 0.454], [-4.718, 2.55, 0.454], [-1.573, 5.681, 0.454], [-4.718, 7.647, 0.454], [-4.718, 5.681, 0.454], [1.573, 5.109, 2.27], [1.573, 3.217, 2.27], [-7.864, 5.109, 2.27], [-4.718, 8.314, 2.27], [-1.573, 5.109, 2.27], [-1.573, 3.217, 2.27], [-4.718, 5.109, 2.27], [-4.718, 3.217, 2.27], [0.0, 2.55, 3.178], [0.0, 0.584, 3.178], [-6.291, 7.647, 3.178], [-6.291, 5.681, 3.178], [-3.145, 2.55, 3.178], [0.0, 5.681, 3.178], [-3.145, 7.647, 3.178], [-3.145, 5.681, 3.178], [0.0, 0.012, 4.994], [-6.291, 8.314, 4.994], [-6.291, 5.109, 4.994], [-3.145, 8.314, 4.994], [0.0, 5.109, 4.994], [0.0, 3.217, 4.994], [-3.145, 5.109, 4.994], [-3.145, 3.217, 4.994], [1.574, 2.554, 5.932], [-7.856, 5.689, 5.896], [-4.72, 7.659, 5.938], [-4.723, 5.695, 5.886], [-1.557, 2.54, 5.887], [1.562, 5.684, 5.888], [-4.735, 2.55, 5.893], [-1.57, 5.689, 5.876], [-1.576, 5.096, 7.675], [-4.75, 5.114, 7.696], [1.555, 5.127, 7.72], [-7.843, 5.142, 7.733], [-1.559, 3.217, 7.683], [-4.766, 3.218, 7.695], [-4.712, 8.346, 7.757], [1.57, 3.252, 7.736], [-3.159, 2.526, 8.478], [-0.01, 0.658, 8.509], [-3.154, 5.677, 8.52], [-6.273, 5.74, 8.632], [-0.04, 5.679, 8.629], [-6.296, 7.794, 8.78], [-0.005, 2.698, 8.768], [-3.171, 7.699, 8.782], [-3.148, 3.093, 10.308], [-3.078, 5.136, 10.395], [0.082, 0.595, 10.423], [-6.262, 5.769, 10.615], [-0.254, 5.444, 10.685], [1.666, 3.179, 11.168], [-4.93, 2.923, 11.136], [-4.701, 8.619, 11.15], [-1.572, 2.68, 11.31], [-4.646, 5.026, 11.63], [-1.971, 6.107, 11.842], [-6.289, 9.514, 12.03], [-3.871, 6.634, 12.697], [1.611, 5.448, 12.907], [-5.713, 4.276, 13.181], [-8.113, 5.708, 13.069], [0.176, 3.166, 13.308], [-2.318, 4.456, 13.214], [-6.324, 8.096, 13.501], [-0.937, 6.792, 13.501], [-5.915, 6.032, 15.295], [-4.247, 8.716, 15.311], [-0.327, 4.83, 15.375], [-1.803, 2.373, 15.11], [1.097, 2.329, 15.751], [2.666, 4.956, 15.649], [-2.964, 6.134, 15.458], [-4.414, 3.598, 15.677], [-6.089, 8.004, 17.432], [-7.683, 5.396, 17.511], [-0.7, 6.636, 17.37], [-2.129, 4.215, 17.5], [0.813, 4.194, 18.02], [-0.894, 1.731, 17.734], [-3.19, 7.897, 17.9], [-4.71, 5.498, 17.74]]}}], "notes_on_the_results": {"notes": ["in cells 1 and 2 one or more of the contact's atoms have at least four N neighbours, as in their nitride, which the mixed layer's thickness can miss; the barrier is that of this reacted interface", "in cell 1 the two interfaces together hold much more N than the semiconductor's formula gives, as the search could add and remove atoms; a real contact with less N to draw on could have another barrier", "in all of its cells the two crystals have mixed, so the interface isn't abrupt: the barrier there is that of the mixed layer found, and not of the contact's own crystal and face, and the interface energy includes the heat of that reaction, as far as this thin cell and short search let it go", "the search could add or remove atoms at the chemical potentials given, as if from a reservoir, and the interface energy includes what that gained; had the two crystals been their only source, with pure elements left over or the alloy's proportions shifted, the same cells would give −1.15 J/m², or less if those elements reacted in turn"]}, "run_times": ["structure search with the learned potential PET-MAD, 2 runs (172 to 176 atoms): 527 to 771 s each on 16 vCPUs (AMD EPYC, Intel Xeon).", "r²SCAN relaxation in our DFT code, 2 runs (172 to 176 atoms): 223 to 335 s each on 16 vCPUs (AMD EPYC).", "r²SCAN single point in our DFT code (176 atoms): 960 s on 16 vCPUs (AMD EPYC).", "r²SCAN single point in our DFT code (172 atoms): 153 s on 16 vCPUs (AMD EPYC)."]}